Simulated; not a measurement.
{"formula": "PrCd2", "space_group": "P6/mmm", "property": "plasma frequency and Fermi velocity", "method": {"name": "r²SCAN", "program": "Our DFT code and BoltzTraP2 26.3.1", "known_error": "In our tests on 28 metals, its plasma frequencies missed the measured ones by 13% in the median and were mostly too high, most of all in the magnets Fe and FeSn, at 1.7 and 2.6 times the measured."}, "notes": ["BoltzTraP2 interpolated the bands from 303 irreducible k-points. The sums over the Fermi surface are at 300 K, without spin–orbit coupling. The plasma frequency is Drude's, unscreened. All electrons are taken to have one mean free path λ, which isn't calculated. Correlations that make electrons heavier are left out.", "The remaining notes are on the crystal's structure and ground state.", "A measured crystal that otherwise matches it is reported with a distortion to a lower symmetry, which the calculated one lacks.", "Pr is calculated as trivalent, with its 4f electrons held in the core, so their moment and levels are left out. Its PAW file is pslibrary's, regenerated with an added f projector that was set by agreement with VASP."], "values": {"plasma_frequency_eV": 4.78, "rms_fermi_velocity_1e5_m_per_s": 5.39, "resistivity_times_mean_free_path_1e-16_ohm_m2": 12.2, "lowest_plasma_frequency_eV": 4.09, "highest_plasma_frequency_eV": 5.91, "resistivity_times_mean_free_path_along_best_axis_1e-16_ohm_m2": 7.98, "resistivity_times_mean_free_path_along_worst_axis_1e-16_ohm_m2": 16.5}, "structure": {"cell": {"a": 5.037, "c": 3.561}, "sites": [["Pr", "1a", 0, 0, 0], ["Cd", "2d", "1/3", "2/3", 0.5]], "relaxed_in": "r²SCAN", "starting_structure": "a measured one from the Crystallography Open Database"}, "ground_state": {"method": "r²SCAN", "program": "our DFT code", "energy_above_hull_meV_per_atom": 0, "magnetic_order_without_4f_moments": "none"}, "notes_on_the_results": {"notes": ["The plasma frequency is 4.09 eV in the ab plane and 5.91 along c, with a root mean square of 4.78. On their own k-mesh, these sums have 0.78 states per eV and atom at the Fermi level.", "The resistivity times λ is 16.5 × 10⁻¹⁶ Ω m² in the ab plane and 7.98 along c, with a harmonic mean of 12.2.", "The remaining notes are on the crystal's structure and ground state.", "The crystal's relaxation began in space group P-3m1 with 3 atoms in the primitive cell, and ended within 0.03 Å of the higher symmetry of space group P6/mmm.", "An estimate puts this formula's other structure higher. It rests on a stored DFT result in VASP's r²SCAN, shifted by a fit to the scale of our DFT code's r²SCAN. Only the shift depends on a structure that a learned potential relaxed."]}, "run_times": {"this_property": ["Our DFT code, r²SCAN single point with band energies, 3 runs (3 atoms, 704 k-points): from 9 s (bands at 119 k-points) to 11 s (bands at 320 k-points) on 4 vCPUs (AMD EPYC), summing to 30 s.", "BoltzTraP2, band interpolation and Boltzmann transport, 2 runs (3 atoms, 4 bands): 8 s (119 irreducible k-points) and 10 s (303 irreducible k-points) on 4 vCPUs (AMD EPYC).", "Together these used 3.2 vCPU-minutes."]}}